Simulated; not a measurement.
{"formula": "La3Co2Zn3", "space_group": "Cmcm", "property": "altermagnetism and spin splitting", "method": {"name": "r²SCAN", "program": "dft", "known_error": "Its classing of a given order agreed with a second analysis for all 137 antiferromagnets in our tests, so it is as sure as the calculated order and structure."}, "notes": ["The remaining notes are on the crystal's structure and ground state.", "r²SCAN puts the magnetic metals Cr, Fe and Co too low in energy beside many of their compounds, so one that has been made can seem unstable, most of all where that element is among its competing phases.", "r²SCAN can give a metal moments that are too large, or that the real one lacks, and can choose the wrong order."], "values": {"is_altermagnet": false, "largest_spin_moment_within_a_sphere_μB": 1.42, "best_other_order_less_best_altermagnet_meV_per_magnetic_atom": -28}, "structure": {"cell": {"a": 3.849, "b": 10.937, "c": 16.733}, "sites": [["La", "4c", 0, 0.1707, 0.25], ["La", "8f", 0, 0.451, 0.1047], ["Co", "8f", 0, 0.2581, 0.6168], ["Zn", "4c", 0, 0.8793, 0.25], ["Zn", "8f", 0, 0.1786, 0.0312]], "relaxed_in": "r²SCAN", "starting_structure": "a calculated one from the Alexandria database"}, "ground_state": {"method": "r²SCAN", "program": "dft", "energy_above_hull_meV_per_atom": 97, "magnetic_order": "antiferromagnetic"}, "notes_on_the_results": {"notes": ["In the calculated order, spins are parallel out to 3.85 Å, and opposed in all of the Co–Co pairs at 4.36 Å and in all at 4.46 Å. The real crystal's pattern can be another.", "It isn't an altermagnet, since a translation takes one spin's atoms to the other's, which makes the two spins' bands the same at every k-point. Of the orders that were searched, the best altermagnet lies 28 meV per Co higher. That compares the best order of each sort on the structure and k-points of the search's rougher runs, and so leaves out what each gains by relaxing."]}}